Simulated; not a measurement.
{"formula": "CaMgNi2In4", "space_group": "Amm2", "property": "plasma frequency and Fermi velocity", "method": {"name": "r²SCAN", "program": "The DFT code and BoltzTraP2 26.3.1", "known_error": "In our tests on 28 metals, its plasma frequencies missed the measured ones by 13% in the median and were mostly too high, most of all in the magnets Fe and FeSn, at 1.7 and 2.6 times the measured."}, "notes": ["BoltzTraP2 interpolated the bands from 1540 irreducible k-points. The sums over the Fermi surface are at 300 K, without spin–orbit coupling. The plasma frequency is Drude's, unscreened. All electrons are taken to have one mean free path λ, which isn't calculated. Correlations that make electrons heavier are left out."], "values": {"plasma_frequency_eV": 4.7, "rms_fermi_velocity_1e5_m_per_s": 6.51, "resistivity_times_mean_free_path_1e-16_ohm_m2": 15.3, "lowest_plasma_frequency_eV": 4.04, "highest_plasma_frequency_eV": 5.21, "resistivity_times_mean_free_path_along_best_axis_1e-16_ohm_m2": 12.6, "resistivity_times_mean_free_path_along_worst_axis_1e-16_ohm_m2": 20.0}, "structure": {"cell": {"a": 7.537, "b": 4.262, "c": 10.046}, "sites": [["Ca", "2a", 0, 0, 0], ["Mg", "2b", 0.5, 0, 0.1245], ["Ni", "2a", 0, 0, 0.2815], ["Ni", "2b", 0.5, 0, 0.8486], ["In", "4c", 0.2038, 0, 0.7086], ["In", "4c", 0.3065, 0, 0.414]], "relaxed_in": "r²SCAN", "starting_structure": "a calculated one from the Open Quantum Materials Database"}, "ground_state": {"method": "r²SCAN", "program": "dft", "energy_above_hull_meV_per_atom": 51, "magnetic_order": "none"}, "notes_on_the_results": {"notes": ["The plasma frequency is 5.21 eV along b, 4.77 along a and 4.04 along c, with a root mean square of 4.70. On their own k-mesh, these sums have 0.40 states per eV and atom at the Fermi level.", "The resistivity times λ is 12.6 × 10⁻¹⁶ Ω m² along b, 14.9 along a and 20.0 along c, with a harmonic mean of 15.3."]}, "run_times": {"this_property": ["r²SCAN single point with band energies (8 atoms, 288 k-points, bands at 90 k-points): 18 s on 4 vCPUs (AMD EPYC).", "r²SCAN single point with band energies, 6 runs (8 atoms, 288 k-points): from 14 s (bands at 320 k-points) to 43 s (bands at 1,540 k-points) on 16 vCPUs, summing to 2.8 min.", "BoltzTraP2, band interpolation and Boltzmann transport, 4 runs (8 atoms, 5 bands): from 7 s (560 irreducible k-points) to 15 s (1,540 irreducible k-points) on 4 vCPUs (Intel Xeon), summing to 42 s.", "Together these used 48 vCPU-minutes."]}}